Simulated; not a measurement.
{"formula": "LaAgTa2O7", "space_group": "I-4m2", "property": "band gap under pressure", "method": {"name": "r²SCAN, from cells of slightly less and more volume with the shape and atoms relaxed, at 0 K", "program": "dft", "known_error": "In our tests of r²SCAN on nine mostly stiff crystals without moments, the gap's dE/d ln V was on average 1.0 eV from the measured one and its dE/dP 7 meV per GPa, though a soft crystal's error per GPa can be many times that."}, "notes": ["The slopes leave out spin–orbit coupling, which can change them.", "The remaining notes are on the crystal's structure and ground state.", "r²SCAN puts Cu's and Ag's filled d levels too high, so such a compound's gap is typically 0.8 to 1.5 eV too narrow, and can close.", "With spin–orbit coupling a gap in r²SCAN is usually too narrow, so it needn't be nearer the real one than the gap without."], "structure": {"cell": {"a": 3.886, "c": 21.496}, "sites": [["Ag", "2a", 0, 0, 0], ["La", "2c", 0, 0.5, 0.25], ["Ta", "4f", 0, 0.5, 0.6446], ["O", "2d", 0, 0.5, 0.75], ["O", "4e", 0, 0, 0.1637], ["O", "4e", 0, 0, 0.3352], ["O", "4f", 0, 0.5, 0.5613]], "relaxed_in": "r²SCAN", "starting_structure": "a calculated one from the Materials Project"}, "values": {"gap_slope_with_pressure_meV_per_GPa": -72.2, "gap_slope_with_log_volume_eV": 7.67, "least_direct_gap_slope_with_log_volume_eV": 7.64, "hydrostatic_bulk_modulus_GPa": 106}, "ground_state": {"method": "r²SCAN", "program": "dft", "energy_above_hull_meV_per_atom": 57, "band_gap_eV": 1.87, "band_gap_with_spin_orbit_eV": 1.68, "magnetic_order": "none"}, "notes_on_the_results": {"notes": ["With 2% less and more volume (steps of 0.02 in ln V), and the shape and atoms relaxed, the pressure changes by +2.23 and −2.01 GPa, which is a bulk modulus of 106 GPa. Each 1% of volume changes a by 0.17% and c by 0.66%.", "The r²SCAN gap changes by −152 meV when squeezed and by +155 meV when stretched, so dE/d ln V is 7.67 eV and dE/dP is −72.2 meV per GPa.", "The least direct gap changes by −151 meV when squeezed and by +154 meV when stretched, so its dE/d ln V is 7.64 eV and its dE/dP is −72.0 meV per GPa."]}, "run_times": {"this_property": ["r²SCAN relaxation in a fixed cell, 5 runs (11 atoms, 256 k-points): from 10 s to 16 s (both of those: 5 steps) on 16 vCPUs (AMD EPYC), summing to 60 s.", "r²SCAN single point with band energies, 3 runs (11 atoms, bands at 29 k-points): from 11 s (72 k-points) to 13 s (64 k-points) on 4 vCPUs (AMD EPYC), summing to 36 s.", "Together these used 18 vCPU-minutes."]}}